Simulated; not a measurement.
{"formula": "W3Mn8Al", "space_group": "P3m1", "property": "Bader charges", "method": {"name": "r²SCAN, with Bader's analysis of the density", "program": "our DFT code", "known_error": "In our tests on over 100 crystals, our DFT code's and VASP's mean charges of an element differed by 0.01 e in the median, and by about 0.3 e at most, in perchlorates, where our DFT code's match a calculation with all the electrons."}, "notes": ["Sites are numbered by element in the order of the structure's list, and are given only where an element's atoms differ by 0.05 e or more.", "A Bader charge is not an oxidation state: in a salt it's usually smaller, and in an alloy it also counts how the atoms share the space.", "Our own script averages the atoms' charges, and gives any maximum of the density on a bond between two like atoms of a non-metal or metalloid to those atoms.", "Electrons between the atoms, as in an electride, count as an atom's unless the density has a maximum there.", "The values leave out spin–orbit coupling.", "The remaining notes are on the crystal's structure and ground state.", "A non-collinear magnetic order, of which none was calculated, may be lower.", "r²SCAN can give a metal moments that are too large, or that the real one lacks, and can choose the wrong order."], "caution": "The crystal's structure or ground state is in some doubt; see the notes after the results.", "values": {"mean_charges_e": {"W": -0.09, "Mn": -0.12, "Al": 1.19}, "charges_of_unlike_sites_e": {"W1": -0.21, "W2": 0.07, "W3": -0.13, "Mn1": -0.06, "Mn2": -0.23, "Mn3": -0.08, "Mn4": -0.13}, "mean_basin_volumes_Å3": {"W": 17.6, "Mn": 11.9, "Al": 9.4}}, "structure": {"cell": {"a": 4.841, "c": 7.777}, "sites": [["W", "1a", 0, 0, 0], ["W", "1a", 0, 0, 0.3548], ["W", "1b", "1/3", "2/3", 0.4871], ["Mn", "1c", "2/3", "1/3", 0.4195], ["Mn", "1c", "2/3", "1/3", 0.9197], ["Mn", "3d", 0.4941, 0.5059, 0.1705], ["Mn", "3d", 0.8397, 0.1603, 0.6728], ["Al", "1b", "1/3", "2/3", 0.8545]], "relaxed_in": "r²SCAN", "starting_structure": "a calculated one, made by putting other elements into a structure from the Materials Project or the Crystallography Open Database and relaxing it with the learned potential PET-OMat"}, "ground_state": {"method": "r²SCAN", "program": "our DFT code", "energy_above_hull_meV_per_atom": 126, "magnetic_order": "antiferromagnetic"}, "notes_on_the_results": {"notes": ["The remaining notes are on the crystal's structure and ground state.", "In its magnetic order, a distortion strains the crystal by up to 0.7% and shifts atoms by up to 0.07 Å, which is averaged out in the structure that is given."]}, "run_times": {"this_property": ["Our DFT code, r²SCAN single point with Bader charges (24 atoms, 294 k-points, spin-polarised): 3.2 min on 16 vCPUs (AMD EPYC)."]}}